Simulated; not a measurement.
{"formula": "Fe5SiB2", "space_group": "I4/mcm", "property": "core-level shift in X-ray photoemission", "of": {"line": "Si 2p", "reference": "silicon, in space group 227"}, "method": {"name": "r²SCAN without spin–orbit coupling, with a core electron lifted to the Fermi level on one atom in a supercell of 64 atoms, and the valence electrons relaxed (ΔSCF). Our own script subtracts the reference crystal's result", "program": "VASP 6.6.1, with our DFT code and pydefect 0.10.1 for a charged supercell's images", "known_error": "Our only tests on magnets were ten lines of Fe, Co, Ni, NiO, Co₃Sn₂S₂, CuBi₂O₄ and VN (to which r²SCAN gives moments), of which divalent Cu's lay 1.5 eV below the measured one, and the others from 0.7 below to 0.4 above, while in ionic oxides without moments most lines were about 1 eV too high."}, "notes": ["The reference is counted from its valence band's top, so the shift is higher than it would be from its Fermi level, by up to its gap. The reference's hole is corrected for its periodic images, and that is subtracted with it.", "A positive shift is a higher binding energy than the reference's. The initial-state part is from the level's depth in the ground state, and the screening part is positive where the hole is screened less well than in the reference. Satellites, vibrations and surfaces are left out.", "The level's depth is from the crystal's own cell, and the screening part from two runs of the supercell with the same settings, with the hole and without. There the hole's atom is a species of its own, and the others may have softer PAW files.", "The reference was calculated at its measured structure.", "The remaining notes are on the crystal's structure and ground state.", "r²SCAN can give a metal moments that are too large, or that the real one lacks, and can choose the wrong order."], "values": {"binding_energy_from_the_fermi_level_eV": 98.8, "binding_energy_shift_eV": 0.01, "initial_state_part_eV": 0.21, "screening_part_eV": -0.2, "counted_from": "the Fermi level", "reference_counted_from": "the valence band's top"}, "structure": {"cell": {"a": 5.549, "c": 10.262}, "sites": [["Fe", "4c", 0, 0, 0], ["Fe", "16l", 0.1682, 0.6682, 0.1381], ["Si", "4a", 0, 0, 0.25], ["B", "8h", 0.3825, 0.8825, 0]], "relaxed_in": "r²SCAN", "starting_structure": "a calculated one from the Materials Project"}, "ground_state": {"method": "r²SCAN", "program": "our DFT code", "energy_above_hull_meV_per_atom": 0, "magnetic_order": "ferromagnetic"}, "notes_on_the_results": {"notes": ["The spins were started in the crystal's ferromagnetic order. The reference, silicon, is calculated with no moments allowed, so any shift includes what the moments themselves do."]}, "run_times": {"this_property": ["Our DFT code, r²SCAN DFPT permittivity and Born charges with their ground state (2 atoms, 9×9×9 k-mesh, further k-points of its own for the field's response): 3 s on 4 vCPUs (AMD EPYC).", "pydefect, image-charge correction: 2 s on 4 vCPUs (AMD EPYC).", "Its runs, timed or not, include those on its reference."]}}